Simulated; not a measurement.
{"formula": "K2CoF6", "space_group": "Fm-3m", "property": "band gap and magnetic moments under pressure", "method": {"name": "r²SCAN+U (U = 2.3 eV on Co), from cells of slightly less and more volume with the shape and atoms relaxed, at 0 K", "program": "dft", "known_error": "In our tests of r²SCAN on nine mostly stiff crystals without moments, the gap's dE/d ln V was on average 1.0 eV from the measured one and its dE/dP 7 meV per GPa, though a soft crystal's error per GPa can be many times that, and those tests say nothing of a magnet's slopes."}, "notes": ["The remaining notes are on the crystal's structure and ground state.", "In our tests on five chlorides and bromides, the gap in r²SCAN with a U was up to 1.5 eV too narrow. We have tested no fluoride, whose gap may be several eV too narrow.", "r²SCAN+U can choose the wrong magnetic order, or give one to a crystal that really has none.", "With a U, an order of the d orbitals can distort a crystal far more than it really does."], "caution": "Some of these results are doubtful; see the notes after them.", "structure": {"cell": {"a": 8.063}, "sites": [["K", "8c", 0.25, 0.25, 0.25], ["Co", "4a", 0, 0, 0], ["F", "24e", 0.2216, 0, 0]], "relaxed_in": "r²SCAN+U (U = 2.3 eV on Co)", "starting_structure": "a calculated one from the Materials Project"}, "values": {"gap_slope_with_pressure_meV_per_GPa": -26.6, "gap_slope_with_log_volume_eV": 0.66, "least_direct_gap_slope_with_log_volume_eV": 0.51, "log_moment_slope_with_log_volume": 0.09, "hydrostatic_bulk_modulus_GPa": 24.8}, "ground_state": {"method": "r²SCAN+U", "program": "dft", "energy_above_hull_meV_per_atom": 0, "band_gap_eV": 2.31, "magnetic_order": "ferromagnetic", "kind_of_order_is_decided_in_this_method": false}, "notes_on_the_results": {"notes": ["With 2% less and more volume (steps of 0.02 in ln V), and the shape and atoms relaxed, in the same magnetic order, the pressure changes by +0.52 and −0.47 GPa, which is a bulk modulus of 24.8 GPa.", "The r²SCAN+U gap changes by −14 meV when squeezed and by +13 meV when stretched, so dE/d ln V is 0.66 eV and dE/dP is −26.6 meV per GPa.", "The least direct gap changes by −10 meV when squeezed and by +10 meV when stretched, so its dE/d ln V is 0.51 eV and its dE/dP is −20.5 meV per GPa.", "The integral of the spin density's size, which is 0.15 μB per atom, changes by −0.20% when squeezed and by +0.18% when stretched, so d ln m/d ln V is 0.09. The net moment doesn't change.", "A slope of under 1 eV in the volume is within the method's error, so even its sign is unsure.", "The remaining notes are on the crystal's structure and ground state.", "The crystal's relaxation began in space group I4/mmm with 9 atoms in the primitive cell, and ended within 0.03 Å of the higher symmetry of space group Fm-3m.", "The magnetic order is undecided, since the lowest states are too close to rank with confidence.", "The gap depends on the order: in r²SCAN+U and on the same k-points, another state, with opposed spins and no net moment, has a gap that is 0.07 eV wider."]}, "run_times": {"this_property": ["r²SCAN+U relaxation in a fixed cell, 9 runs (9 atoms, 300 k-points, spin-polarised): from 6 s (1 step) to 69 s (3 steps) on 16 vCPUs, summing to 3.5 min.", "r²SCAN+U single point with band energies, 3 runs (9 atoms, 300 k-points, bands at 73 k-points, spin-polarised): 7 to 23 s each on 16 vCPUs, summing to 38 s.", "Together these used 67 vCPU-minutes."]}}